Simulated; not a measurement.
{"formula": "MoSeS", "space_group": "R3m", "property": "point defect", "of": {"defect": "Nb on Mo's site"}, "method": {"name": "DD-RSH-CAM supercell at one k-point, with the atoms held where r²SCAN+rVV10 left them after a search in PBEsol, and corrected for its size", "program": "VASP 6.6.1, with our DFT code for the band gap and the permittivities, and pydefect 0.10.1 for the correction", "known_error": "Four deep acceptors' levels were 0.4 to 1.2 eV deeper than measured."}, "notes": ["Charges from +1 to −1 were calculated, in a supercell of 48 atoms whose images lie 9.8 Å apart. There, at one mean-value k-point, away from Γ, VASP relaxed eight defect structures with PBEsol, and then, with r²SCAN+rVV10, the best at each charge that the defect held. A relaxation stops, often at its first step in the second functional, once it is predicted to gain under 4 meV more in the first or 8 meV in the second, and that gain is counted. One that runs out of steps may have up to 50 meV left. The size correction (after Kumagai and Oba) uses a static permittivity of 6.6 to 16.0 by axis.", "Where Nb has a partly filled d or f shell, its levels are less sure, since its structures and spins are r²SCAN's, and a hybrid too can misplace such a shell.", "Only the nearest neighbours are listed, so longer bonds may be left out.", "A shallow level's depth isn't the hybrid's own, since the model takes its mass and permittivity from the study in r²SCAN."], "caution": "The crystal's structure or ground state is in some doubt; see the notes after the results.", "values": {"host_band_gap_eV": 1.34, "stable_charges": [0, -1], "transition_levels": [{"charges": "0/-1", "above_valence_band_eV": 0.08, "below_conduction_band_eV": 1.26, "kind": "shallow acceptor"}]}, "structure": {"cell": {"a": 3.24, "c": 19.014}, "sites": [["Mo", "3a", 0, 0, 0], ["Se", "3a", 0, 0, 0.4223], ["S", "3a", 0, 0, 0.2534]], "relaxed_in": "r²SCAN+rVV10", "starting_structure": "a calculated one from the Open Quantum Materials Database"}, "ground_state": {"method": "r²SCAN+rVV10", "program": "our DFT code", "energy_above_hull_meV_per_atom": 7, "magnetic_order": "none"}, "notes_on_the_results": {"notes": ["VASP then ran DD-RSH-CAM on two of the defect's structures and on the perfect cell, with the atoms held. Those are the states that were stable in r²SCAN or might become so, and the hybrid hasn't tested any other charge. The valence-band top is the perfect cell's highest level, moved by r²SCAN's step from its k-point to the true top, and the gap of 1.3 eV is DD-RSH-CAM's by our DFT code. DD-RSH-CAM's share of exact exchange falls from 100% at short range to 8% at long range, which is the inverse of the crystal's electronic permittivity, and is half way between at 0.4 Å. Where a band edge is made of d levels whose shell isn't full, DD-RSH-CAM's gap can be far too wide: by 1 to 3 eV in the monoxides from MnO to NiO (Liu et al., 2020, J. Phys.: Condens. Matter 32, 015502). In our tests it is 0.7 eV too wide in TiO₂, whose shell is empty, and in LiCoO₂, whose cobalt has no moment, it is 6.5 eV where HSE06 gives 4.2.", "As the Fermi level rises through the gap, the defect's charge goes from 0 to −1. (0/−1) is shallow: no deeper state of its hole was found, and a hydrogen-like model with a calculated band mass of 0.82 free-electron masses binds it by roughly 0.078 eV. No positive state was found to be stable in the gap.", "Counting from the valence-band top, the study from r²SCAN+rVV10's energies, in HSE06's gap of 1.4 eV, has (0/−1) shallow, about 0.078 eV from the valence-band top by a hydrogen-like model.", "At a charge of −1, it has 3 S at 2.46 Å and 3 Se at 2.58 Å, where Mo had 3 S at 2.41 Å and 3 Se at 2.52 Å.", "The remaining notes are on the crystal's structure and ground state.", "At its size, the gap in r²SCAN+rVV10 is typically 20 to 40% too narrow, by our tests, and can be under half the real one."]}, "run_times": {"this_property": ["Our DFT code, r²SCAN DFPT permittivity and Born charges with their ground state (3 atoms, 338 k-points, further k-points of its own for the field's response): 17 s on 4 vCPUs (AMD EPYC).", "Our DFT code, RPA@r²SCAN dielectric matrix at one q-point with its ground state (3 atoms, 16 k-points, 517 empty bands, 150 eV screening cutoff): 5 s on 4 vCPUs (AMD EPYC).", "Our DFT code, DD-RSH-CAM single point, 2 runs (3 atoms, 432 k-points): 21 to 23 s each on 16 vCPUs (AMD EPYC).", "Our DFT code, DD-RSH-CAM's screened stand-in single point with band energies (3 atoms, 432 k-points, bands at 4 k-points): 53 s on 16 vCPUs (AMD EPYC).", "Our DFT code, r²SCAN single point, 2 runs (3 atoms): 4 s (196 k-points) and 4 s (722 k-points) on 4 vCPUs (AMD EPYC).", "Our DFT code, r²SCAN single point with band energies, 3 runs (3 atoms): from 3 s (196 k-points, bands at 37 k-points) to 7 s (432 k-points, bands at 4 k-points) on 4 vCPUs (AMD EPYC), summing to 15 s.", "Our DFT code, HSE06 single point with band energies (3 atoms, 432 k-points, bands at 3 k-points): 31 s on 16 vCPUs (AMD EPYC).", "Our DFT code, r²SCAN DFPT Γ-point phonons, permittivity and Born charges with their ground state (3 atoms, 338 k-points, further k-points of its own for the field's response): 37 s on 4 vCPUs (AMD EPYC).", "pydefect, finite-size charge corrections, 9 runs: 2 to 3 s each on 4 vCPUs (AMD EPYC), summing to 22 s.", "Its runs, timed or not, include those on the perfect crystal, and the semilocal search for the defect's structures."]}}